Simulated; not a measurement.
{"formula": "LiMn(PO4)(OH)", "space_group": "P-1", "property": "magnetic ordering temperature, exchange couplings and magnons", "method": {"name": "r²SCAN+U (U = 1.7 eV on Mn) fit to collinear orders' energies, with a classical Monte Carlo", "program": "The DFT code and UppASD 6.0.2", "known_error": "On oxides and fluorides with a U it was mostly too low, and came within a quarter of the measured ordering temperature for 7 of 9 in our first test but only 1 of 11 in a second, where it gave 0.1 to 2 times the measured one, and it was far too high for a ferromagnetic iodide."}, "notes": ["The couplings are from the energies of collinear orders, with the relaxed crystal held. 27 runs were made, in cells of up to 36 atoms. The k-meshes have 30 to 60 points.", "The magnons are from linear spin-wave theory without anisotropy.", "The Curie–Weiss temperature is much rougher than an ordering temperature, and can have the wrong sign where couplings compete.", "A coupling's neighbours are the number of such pairs that an atom of its first site has, on average.", "With the same couplings, quantum spins S would have mean-field and Curie–Weiss temperatures (S + 1)/S times as large as these classical ones.", "With a U the couplings and magnons may still be too strong. Classical spins order too low, which can hide that in the temperature.", "An element's sites are numbered as they come in the structure.", "The remaining notes are on the crystal's structure and ground state.", "In our tests on oxides, the gap in r²SCAN with a U missed measured ones by 0.5 eV on average, and was about as often too wide as too narrow.", "r²SCAN+U can choose the wrong magnetic order, or give one to a crystal that really has none."], "values": {"neel_temperature_K": 51, "mean_field_temperature_K": 80, "curie_weiss_temperature_K": 56, "model_keeps_the_order": true, "magnon_bandwidth_meV": 19, "fastest_magnon_speed_km_per_s": 1.9, "slowest_magnon_speed_km_per_s": 0.92, "mean_spins_with_what_they_induce_μB": {"Mn1": 4.0, "Mn2": 4.0}, "chief_couplings": [{"pair": "Mn1–Mn2", "distance_Å": 3.57, "neighbours": 2, "spins": "parallel", "J_meV": 6.83}, {"pair": "Mn1–Mn2", "distance_Å": 5.25, "neighbours": 2, "spins": "opposed", "J_meV": -0.79}, {"pair": "Mn1–Mn2", "distance_Å": 5.63, "neighbours": 2, "spins": "opposed", "J_meV": -0.59}, {"pair": "Mn1–Mn2", "distance_Å": 5.96, "neighbours": 2, "spins": "parallel", "J_meV": 1.91}, {"pair": "Mn1–Mn1", "distance_Å": 5.12, "neighbours": 2, "spins": "opposed", "J_meV": 0.35}, {"pair": "Mn1–Mn1", "distance_Å": 6.71, "neighbours": 2, "spins": "parallel", "J_meV": 0.07}, {"pair": "Mn2–Mn2", "distance_Å": 5.12, "neighbours": 2, "spins": "opposed", "J_meV": -0.07}, {"pair": "Mn2–Mn2", "distance_Å": 5.47, "neighbours": 2, "spins": "opposed", "J_meV": -0.56}]}, "structure": {"cell": {"a": 5.116, "b": 5.469, "c": 7.145, "alpha": 106.31, "beta": 108.09, "gamma": 101.35}, "sites": [["Li", "2i", 0.2496, 0.6146, 0.1771], ["Mn", "1a", 0, 0, 0], ["Mn", "1b", 0, 0, 0.5], ["H", "2i", 0.3583, 0.0808, 0.3468], ["P", "2i", 0.3284, 0.6247, 0.7652], ["O", "2i", 0.1219, 0.6407, 0.8805], ["O", "2i", 0.1553, 0.9613, 0.2768], ["O", "2i", 0.2847, 0.7674, 0.6087], ["O", "2i", 0.3148, 0.3287, 0.6614], ["O", "2i", 0.3561, 0.2528, 0.0658]], "relaxed_in": "r²SCAN+U (U = 1.7 eV on Mn)", "starting_structure": "a calculated one from the Materials Project"}, "ground_state": {"method": "r²SCAN+U", "program": "dft", "energy_above_hull_meV_per_atom": 0, "magnetic_order": "antiferromagnetic"}, "notes_on_the_results": {"notes": ["They are fitted to E = −Σ J e·e over pairs of unit vectors, so a positive J favours parallel spins. There are 16 couplings, out to 7.4 Å, which take in those of longer bonds. Of the couplings, 8 are too small to tell from none, and taken as none. The fit has no separate term for 2 bonds within that reach, the shortest at 7.09 Å, so their couplings are either missing or taken in by others. The fit misses the energies by 0.03 meV per spin, where those energies span 20 meV per spin.", "All of one atom's couplings add up to: Mn1 +19.7, Mn2 +21.5 meV. In such a sum each counts as positive where it favours this order. In the model, parallel spins lie 3.0 meV per spin above this order, with the structure held.", "In the model this order is stable against every small turn, so no spiral, canting or other order lies lower."]}, "run_times": {"this_property": ["r²SCAN+U single point, 27 runs (spin-polarised): from 7 s (36 atoms, 30 k-points) to 40 s (36 atoms, 36 k-points) on 16 vCPUs, summing to 10 min.", "UppASD, classical Heisenberg Monte Carlo temperature scan with the model's ground state and spin waves (4 spins and 24 couplings per cell, supercells of some thousands of spins): 26 s on 16 vCPUs (AMD EPYC).", "Together these used 2.8 vCPU-hours."]}}